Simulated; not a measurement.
{"formula": "CrTa2O5N", "space_group": "Cmmm", "property": "a calculation that gave no result", "of": {"calculation": "magnetocrystalline anisotropy", "settings": {"functional": "r2SCAN", "self-consistent": false}}, "method": {"name": "magnetocrystalline anisotropy, for the crystal as relaxed in r²SCAN+U (U = 1 eV on Cr)", "program": "dft"}, "notes": ["The remaining notes are on the crystal's structure and ground state.", "In our tests on oxides, the gap in r²SCAN with a U missed measured ones by 0.5 eV on average, and was about as often too wide as too narrow.", "r²SCAN+U can choose the wrong magnetic order, or give one to a crystal that really has none."], "caution": "The crystal's structure or ground state is in some doubt; see the notes after the results.", "structure": {"cell": {"a": 6.605, "b": 6.653, "c": 9.197}, "sites": [["Cr", "2a", 0, 0, 0], ["Cr", "2c", 0.5, 0, 0.5], ["Ta", "4k", 0, 0, 0.3434], ["Ta", "4l", 0, 0.5, 0.1679], ["O", "4i", 0, 0.3048, 0], ["O", "8n", 0, 0.3052, 0.3271], ["O", "8o", 0.1987, 0, 0.1631], ["N", "4h", 0.1968, 0, 0.5]], "relaxed_in": "r²SCAN+U (U = 1 eV on Cr)", "starting_structure": "a calculated one from the Alexandria database"}, "ground_state": {"method": "r²SCAN+U", "program": "dft", "energy_above_hull_meV_per_atom": 44, "magnetic_order": "antiferromagnetic"}, "notes_on_the_results": {"notes": ["The anisotropy is not settled, since the spins' response to spin–orbit coupling comes out unstable. An unstable response may be the method's fault, or the calculated collinear order may be no minimum.", "The remaining notes are on the crystal's structure and ground state.", "In rougher runs, whose k-points may differ, another magnetic order lies only 2.5 meV per Cr above the one that is given, and has a gap in r²SCAN+U that is about 0.5 eV narrower."]}, "run_times": {"this_calculation": ["r²SCAN single point with force-theorem magnetic anisotropy, stopped by an error, 3 runs (36 atoms, 45 k-points, spin-polarised): 2.1 to 3.8 min each on 16 vCPUs (AMD EPYC), summing to 8.2 min."]}}